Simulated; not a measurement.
{"formula": "Cu3GeO4", "space_group": "Pmn2_1", "property": "magnetocrystalline anisotropy and orbital moments", "method": {"name": "r²SCAN with spin–orbit coupling, by second variation with a local stand-in for r²SCAN's exchange–correlation kernel in the spins' response", "program": "dft", "known_error": "On 20 ferromagnetic metals in our tests, given their measured structures and orders, it had the measured easy direction for 15 and the anisotropy constant within a factor of two for 10, but another order can reverse its sign."}, "notes": ["These values belong to the calculated collinear order, which may well not be the real one, and another order would have others.", "The finest k-mesh has 1,728 points, with 108 empty bands and a smearing of 0.1 eV.", "An element's sites are numbered as they come in the structure.", "The remaining notes are on the crystal's structure and ground state.", "r²SCAN+U can choose the wrong magnetic order, or give one to a crystal that really has none."], "caution": "The crystal's structure or ground state is in some doubt; see the notes after the results.", "values": {"anisotropy_constant_MJ_per_m3": null}, "structure": {"cell": {"a": 6.432, "b": 5.514, "c": 5.208}, "sites": [["Cu", "2a", 0, 0.2189, 0], ["Cu", "4b", 0.2187, 0.6332, -0.0035], ["Ge", "2a", 0, 0.8759, 0.4648], ["O", "2a", 0, 0.1726, 0.5794], ["O", "2a", 0, 0.8722, 0.1237], ["O", "4b", 0.2164, 0.7094, 0.5763]], "relaxed_in": "r²SCAN+U (U = 3 eV on Cu)", "starting_structure": "a calculated one from the Alexandria database"}, "ground_state": {"method": "r²SCAN+U", "program": "dft", "energy_above_hull_meV_per_atom": 91, "magnetic_order": "ferromagnetic", "kind_of_order_is_decided_in_this_method": false}, "notes_on_the_results": {"notes": ["None of the figures below is given as a value, since it is an oxide or a halide that comes out as a metal, which is often false and then spoils the anisotropy.", "Spin–orbit coupling is added to the collinear state by second variation. In r²SCAN the spin moments within atomic spheres are Cu1 0.42, Cu2 0.21, O1 0.03, O2 0.06, O3 0.06 μB. This calculation leaves out the U, so its moments and gap differ from the ground state's. The net spin moment gives μ₀M = 0.13 T.", "The easiest direction comes out as a. Spins along c cost 0.105 meV per magnetic atom more, and along b, the hardest, 0.148. The barrier between the first two is K = 0.182 MJ/m³, to within about 0.165 from the k-points and their smearing.", "Orbital moments within atomic spheres, in second variation, with the spins along a and then along c, and positive where parallel to the atom's spin: Cu1 0.013 and 0.086; Cu2 0.024 and 0.076; O1 0.000 and −0.002; O2 −0.001 and −0.006; O3 −0.001 and −0.004 μB.", "The remaining notes are on the crystal's structure and ground state.", "The magnetic order is undecided, since the lowest states are too close to rank with confidence.", "The gap depends on the order: in r²SCAN+U and on the same k-points, another state, with opposed spins and no net moment, has a gap of 0.25 eV.", "The crystal comes out as a metal with its U, which suits insulators: a U favours moments, and an order of charges or orbitals that would open a gap can be missed."]}, "run_times": {"this_property": ["r²SCAN single point with force-theorem magnetic anisotropy, 4 runs (16 atoms, 216 k-points, spin-polarised): from 96 s to 6.0 min (1,728-point k-mesh for the non-self-consistent bands) on 16 vCPUs (AMD EPYC), summing to 15 min.", "pymatgen, Ewald sums of magnetic dipoles: 1 s on 4 vCPUs (AMD EPYC).", "Together these used 4.0 vCPU-hours."]}}